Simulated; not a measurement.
{"formula": "CaFe2F10", "space_group": "Pc", "property": "magnetic ordering temperature, exchange couplings and magnons", "method": {"name": "r²SCAN+U (U = 2.5 eV on Fe) fit to collinear orders' energies, with a classical Monte Carlo", "program": "The DFT code and UppASD 6.0.2", "known_error": "On oxides and fluorides with a U it was mostly too low, and came within a quarter of the measured ordering temperature for 7 of 9 in our first test but only 1 of 11 in a second, where it gave 0.1 to 2 times the measured one, and it was far too high for a ferromagnetic iodide."}, "notes": ["These values belong to the calculated collinear order, which may well not be the real one, and another order would have others.", "The couplings are from the energies of collinear orders, with the relaxed crystal held. 14 runs were made, in cells of up to 52 atoms. The k-meshes have 18 to 36 points.", "The Curie–Weiss temperature is much rougher than an ordering temperature, and can have the wrong sign where couplings compete.", "A coupling's neighbours are the number of such pairs that an atom of its first site has, on average.", "With the same couplings, quantum spins S would have mean-field and Curie–Weiss temperatures (S + 1)/S times as large as these classical ones.", "With a U the couplings and magnons may still be too strong. Classical spins order too low, which can hide that in the temperature.", "An element's sites are numbered as they come in the structure.", "The remaining notes are on the crystal's structure and ground state.", "In our tests on five chlorides and bromides, the gap in r²SCAN with a U was up to 1.5 eV too narrow. We have tested no fluoride, whose gap may be several eV too narrow.", "r²SCAN+U can choose the wrong magnetic order, or give one to a crystal that really has none."], "caution": "Some of these results are doubtful; see the notes after them.", "structure": {"cell": {"a": 5.332, "b": 9.902, "c": 7.626, "beta": 111.4}, "sites": [["Ca", "2a", 0, 0.2354, 0], ["Fe", "2a", 0.3495, 0.0082, 0.3514], ["Fe", "2a", 0.5781, 0.498, 0.6271], ["F", "2a", 0.0707, 0.1236, 0.2931], ["F", "2a", 0.119, 0.1272, 0.7597], ["F", "2a", 0.2952, 0.4019, 0.5893], ["F", "2a", 0.3278, 0.0545, 0.092], ["F", "2a", 0.3734, 0.3537, 0.0296], ["F", "2a", 0.5686, 0.1378, 0.4524], ["F", "2a", 0.5816, 0.4496, 0.3788], ["F", "2a", 0.628, 0.1045, 0.8846], ["F", "2a", 0.7944, 0.3586, 0.7378], ["F", "2a", 0.8687, 0.3984, 0.1611]], "relaxed_in": "r²SCAN+U (U = 2.5 eV on Fe)", "starting_structure": "a calculated one from the Materials Project"}, "values": {"neel_temperature_K": null, "mean_field_temperature_K": 239, "curie_weiss_temperature_K": -220, "model_keeps_the_order": true, "magnon_bandwidth_meV": 31, "fastest_magnon_speed_km_per_s": 18, "mean_spins_with_what_they_induce_μB": {"Fe1": 4.0, "Fe2": 4.0}, "chief_couplings": [{"pair": "Fe2–Fe2", "distance_Å": 3.81, "neighbours": 2, "spins": "opposed", "J_meV": -30.8}, {"pair": "Fe1–Fe1", "distance_Å": 3.82, "neighbours": 2, "spins": "opposed", "J_meV": -26.1}]}, "ground_state": {"method": "r²SCAN+U", "program": "dft", "energy_above_hull_meV_per_atom": 8, "magnetic_order": "antiferromagnetic"}, "notes_on_the_results": {"notes": ["They are fitted to E = −Σ J e·e over pairs of unit vectors, so a positive J favours parallel spins. There are 7 couplings, out to 5.3 Å, which take in those of longer bonds. Of the couplings, 5 are too small to tell from none, and taken as none. The fit misses the energies by 0.10 meV per spin, where those energies span 57 meV per spin.", "All of one atom's couplings add up to: Fe1 +52.1, Fe2 +61.7 meV. In such a sum each counts as positive where it favours this order. In the model, parallel spins lie 57 meV per spin above this order, with the structure held.", "In the model this order is stable against every small turn, so no spiral, canting or other order lies lower.", "In a classical Monte Carlo (UppASD) it orders at 5.9 K, against 239 K in mean field. Its couplings of over a twentieth of the strongest join the spins only into chains. The Monte Carlo's figure then rests on what little holds the order together, and on the shape of the sample that was simulated, so it isn't given as a value. Whether and where the real crystal orders would also depend on quantum fluctuations and on the anisotropy, which is left out.", "The magnons are from linear spin-wave theory without anisotropy. The lowest branch's long waves travel at up to 15 km/s. Another branch, with little or no gap, reaches 18 km/s, by the same theory in our own scripts. The second is taken as the magnons' speed."]}, "run_times": {"this_property": ["r²SCAN+U single point, 14 runs (spin-polarised): from 22 s (26 atoms, 36 k-points) to 60 s (52 atoms, 20 k-points) on 16 vCPUs (AMD EPYC), summing to 8.6 min.", "UppASD, classical Heisenberg Monte Carlo temperature scan with the model's ground state and spin waves (4 spins and 4 couplings per cell, supercells of some thousands of spins): 25 s on 16 vCPUs (AMD EPYC).", "Together these used 2.4 vCPU-hours."]}}